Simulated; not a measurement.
{"formula": "Rh4PtGa5", "space_group": "P4/mmm", "property": "relaxed structure and formation energy", "method": {"name": "r²SCAN", "program": "dft", "known_error": "On alloys and other crystals with few anions or none in our tests, it missed measured formation enthalpies by 0.05 eV per atom and volumes by 1.5% on average. Its competing phases and elements may have used any of our builds. Put on one zero, their energies agreed within 0.13 meV per atom in nine of ten, but about one magnetic run in fifty ended in another state."}, "notes": ["A learned potential took the relaxation's first steps, and DFT finished it. No distortion of lower symmetry was looked for, except any that an order of spins or orbitals brings, so the crystal may be unstable against one.", "The values with spin–orbit coupling rest on a further run, with no atom moved. All the others leave it out.", "The hull is built from a list of measured and predicted phases of these elements, in the same method. Most of those were relaxed by a learned potential and then loosely by DFT, which in a few left the potential's cell as it was.", "In our tests the cohesive energies of 22 transition metals missed by 0.4 eV per atom on average, and a compound carries its elements' errors in proportion.", "The states at the Fermi level are averaged over about 0.1 eV.", "A label such as Rh1 counts that element's sites, in the structure's order.", "The formation energy is relative to fcc Rh, fcc Pt and α-Ga.", "Our list of phases has no other structure of this formula, so none was compared."], "values": {"formation_energy_eV_per_atom": -0.674, "energy_above_hull_meV_per_atom": 50, "cohesive_energy_eV_per_atom": 4.84, "band_gap_eV": 0.0, "states_at_fermi_level_per_eV_per_atom": 0.34, "unenhanced_sommerfeld_coefficient_mJ_per_K2_per_mol_of_atoms": 0.81, "density_g_per_cm3": 11.48, "volume_Å3_per_atom": 13.82, "magnetic_order": "none", "formation_energy_with_spin_orbit_eV_per_atom": -0.664, "band_gap_with_spin_orbit_eV": 0.0, "states_at_fermi_level_with_spin_orbit_per_eV_per_atom": 0.34, "dimensions_of_bonding": 3, "is_polar": false, "nearest_neighbours_Å": {"Rh–Ga": 2.59, "Pt–Ga": 2.72}, "neighbours": {"Rh1": "8 Ga (4 at 2.60 and 4 at 2.61 Å) and 5 Rh (4 at 2.94 and 1 at 3.13 Å)", "Rh2": "8 Ga (4 at 2.59 and 4 at 2.60 Å) and 6 Rh (4 at 2.94, 1 at 3.08 and 1 at 3.13 Å)", "Pt": "8 Ga at 2.72 Å and 4 Pt at 2.94 Å", "Ga1": "8 Rh at 2.59 Å and 4 Ga at 2.94 Å", "Ga2": "4 Rh at 2.61 Å, 4 Pt at 2.72 Å and 4 Ga at 2.94 Å", "Ga3": "8 Rh at 2.60 Å and 4 Ga at 2.94 Å"}, "shortest_distances_of_other_pairs_Å": {"Rh–Pt": 3.34}, "lowest_mixture_of_other_formulas": [{"formula": "RhGa", "space_group": "Pm-3m", "share_of_atoms": 0.8, "formation_energy_eV_per_atom": -0.727, "structure_is_from": "the Materials Project"}, {"formula": "PtGa", "space_group": "P6_3/mmc", "share_of_atoms": 0.2, "formation_energy_eV_per_atom": -0.708, "structure_is_from": "Alexandria"}], "energy_above_that_mixture_meV_per_atom": 50}, "structure": {"cell": {"a": 2.936, "c": 16.027}, "sites": [["Rh", "2g", 0, 0, 0.2086], ["Rh", "2g", 0, 0, 0.4038], ["Pt", "1a", 0, 0, 0], ["Ga", "1d", 0.5, 0.5, 0.5], ["Ga", "2h", 0.5, 0.5, 0.1095], ["Ga", "2h", 0.5, 0.5, 0.3059]], "relaxed_in": "r²SCAN", "before_relaxation": {"source": "a calculated one from the Alexandria database", "space_group": "P4/mmm", "cell": {"a": 2.986, "c": 16.029}, "sites": [["Rh", "2g", 0, 0, 0.2076], ["Rh", "2g", 0, 0, 0.4034], ["Pt", "1a", 0, 0, 0], ["Ga", "1d", 0.5, 0.5, 0.5], ["Ga", "2h", 0.5, 0.5, 0.108], ["Ga", "2h", 0.5, 0.5, 0.3048]]}}, "notes_on_the_results": {"notes": ["No lower state came from starting with parallel spins."]}, "run_times": {"relaxation_and_ground_state": ["The learned potential PET-MAD, first guess at the structure, which DFT may not use (10 atoms): 14 s on 4 vCPUs (AMD EPYC).", "r²SCAN single point, 5 runs (10 atoms): from 9 s (64 k-points, spin-polarised) to 17 s (288 k-points, spin-polarised, light settings) on 4 vCPUs (Intel Xeon), summing to 69 s.", "r²SCAN relaxation (10 atoms, 324 k-points, 5 steps): 9 s on 16 vCPUs (AMD EPYC).", "r²SCAN single point with band energies (10 atoms, 507 k-points, bands at 169 k-points): 10 s on 16 vCPUs (AMD EPYC).", "r²SCAN single point with density of states (10 atoms, 162 k-points, 1,296-point k-mesh for the density of states): 16 s on 4 vCPUs (Intel Xeon).", "r²SCAN+SOC single point with density of states (10 atoms, 162 k-points, 1,296-point k-mesh for the density of states): 28 s on 16 vCPUs (AMD EPYC).", "Together these used 19 vCPU-minutes."]}}